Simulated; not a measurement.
{"step": "BHOCH(CH2N(CH3)2)(CH3)* → dmap* + BH*", "abbreviations": {"dmap": "1-dimethylamino-2-propoxide, C5H12NO"}, "face": "Cu(111)", "about": "Part of a network of reactions for the thermal atomic layer deposition of Cu on itself. The slab was cut from the crystal at rev-vdW-DF2's lattice (a = 3.608 Å), and is 6.2 Å thick, with its lowest 50% of atoms held. In rev-vdW-DF2's tests of this slab with Cl, CO and an adatom, a finer k-mesh than the energies' moved an energy of adsorption by up to 0.02 eV (1.4%), a wider cell (where the site was the same) by 0.03 eV (2.2%), and more held layers by 0.04 eV (3.0%), where the percentages are of those energies' mean size.", "method": "Plane-wave PAW DFT in our DFT code. rev-vdW-DF2 made the structures and vibrations, from starts that learned potentials proposed, and r²SCAN+rVV10, optB88-vdW and RPBE are single points on those structures. optB88-vdW is close kin to rev-vdW-DF2, so their agreement shows little, and RPBE has no dispersion, so it binds large fragments too weakly. A star marks what is adsorbed. Each fragment is alone in its cell on a clean face, where a film that grows is crowded and rough. Energies are electronic, with no zero-point energy unless they say so. The slab is Cu64, with its lowest 32 atoms held, in a cell of 0.90 nm² by 25 Å, with a dipole correction. Its k-mesh is 2×2 shifted for structures and 4×4 shifted for energies, which are extrapolated from a Gaussian smearing of 0.2 eV. Each energy had a search for lower electronic states. rev-vdW-DF2's also tested for a magnet, and the other methods have spin only where it found one. Wavenumbers are with the slab held still, so by the reduced mass the stretch of a bond to one of its atoms is too low, by up to about half where that atom is much the lighter. Reactants and products are each at their lowest found, and apart, from runs that aren't among those timed here. Atoms count as bonded within 1.22 times the sum of their covalent radii plus 0.1 Å, and hollows of different stacking aren't told apart.", "search": "The learned potential PET-MAD began 18 scans and 40 guesses with the bonds half made, and refined the lowest, which it also tried at 24 other places. Another learned potential climbed from 32 copies of the lowest tops. DFT tried 3 of the lowest paths, and a lower one may exist. Moves between sites and conformers are taken to be faster than the step. One calculator jumped between all these structures, which is the likely cause of any warning on its trajectory's energy.", "known_errors": ["Against 15 barriers of small molecules on Ru, Rh, Ir and NiAl, derived from measurements (three are those of functionals that match molecular beams, one of them RPBE), the mean absolute error was 0.41 eV (46% of the mean size) in rev-vdW-DF2, 0.50 (55%) in r²SCAN+rVV10, 0.35 (39%) in optB88-vdW and 0.16 (18%) in RPBE. On average rev-vdW-DF2 put the 7 from the gas 0.56 eV (77%) too low, the 5 splittings on the surface 0.29 eV (31%) too low and the 3 recombinations 0.28 eV (22%) too high. In rev-vdW-DF2, 29 differences between them of over 0.2 eV (0.87 on average) were 58% off, and 86% had the right sign. So rev-vdW-DF2 missed our pass mark (0.2 eV and 25%, with differences under 50% off and 85% right in sign). RPBE met it. Trends between faces are barely tested. No measured case had a halogen, a precursor or a large ligand, or was on Mo or a silicide.", "A random 162 steps were searched again on PET-MAD alone, about three times as hard and from another seed. In rev-vdW-DF2 its top was over 0.1 eV lower (about 14% of a typical barrier) in 24, and that much higher in 11. Only 10 of the lower ones were converged saddles that lead to the products, and those were at most 0.5 eV lower.", "As a test of the program alone, VASP made r²SCAN+rVV10 single points on the same structures for 1099 steps of smaller fragments without spin. Its barriers differed from our DFT code's by a mean 0.004 eV (0.6% of their mean size), and by at most 0.03."], "outcome": "The top is a saddle that was converged on DFT's forces, with a negative curvature along its mode. DFT relaxations from its two sides gave the structures before and after it. Those could stop at 0.05 eV/Å, so either may be a shelf and no true minimum.", "top_above_the_reactants_eV": {"rev-vdW-DF2": 1.54, "r²SCAN+rVV10": 1.46, "optB88-vdW": 1.5, "RPBE": 1.8, "range": "0.34 eV, 22% of their mean size (0.08 eV without RPBE)"}, "reaction_energy_eV": {"rev-vdW-DF2": 1.11, "r²SCAN+rVV10": 0.92, "optB88-vdW": 1.08, "RPBE": 1.31, "range": "0.39 eV, 35% of their mean size (0.19 eV without RPBE)", "signs": "agree"}, "rates": {"about": "By transition-state theory, at kT/h over the highest in free energy of the top and the two sides, with no tunnelling, diffusion or count of equivalent paths. Where two fragments meet, a constant is per site, and is to be multiplied by both coverages. The adsorbate's atoms vibrate harmonically on a rigid slab, with imaginary modes and those under 50 cm⁻¹ raised to that, which understates the entropy of what is loosely bound.", "°C": [200, 300, 400], "forward": {"rev-vdW-DF2_zero_point_change_to_the_top_eV": -0.05, "rev-vdW-DF2_prefactor_over_the_top_at_300_°C_per_s": "4.8e+12", "log10_rate_constant_per_s": {"rev-vdW-DF2": [-3.2, -0.4, 1.6], "r²SCAN+rVV10": [-2.4, 0.3, 2.2], "optB88-vdW": [-2.8, -0.1, 1.9], "RPBE": [-6.0, -2.7, -0.4], "range": [3.6, 3.0, 2.6], "range_without_RPBE": [0.8, 0.7, 0.6]}}, "backward": {"rev-vdW-DF2_zero_point_change_to_the_top_eV": -0.01, "rev-vdW-DF2_prefactor_over_the_top_at_300_°C_per_s": "5.9e+12", "log10_rate_constant_per_s": {"rev-vdW-DF2": [8.2, 9.0, 9.6], "r²SCAN+rVV10": [7.1, 8.1, 8.8], "optB88-vdW": [8.3, 9.1, 9.7], "RPBE": [7.7, 8.6, 9.2], "range": [1.2, 1.0, 0.9], "range_without_RPBE": [1.2, 1.0, 0.9]}}}, "in_rev-vdW-DF2": {"apart": {"BHOCH(CH2N(CH3)2)(CH3)*": "B to 3 Cu; H to 1 Cu", "BH*": "B to 3 Cu", "dmap*": "O to 3 Cu; N to 1 Cu"}, "along_the_path": {"before": {"eV_against_the_top_on_the_structures_mesh": -1.26, "parting_B1–O3_Å": 1.4, "bonded": "B to 3 Cu"}, "top": {"eV_against_the_top_on_the_structures_mesh": 0.0, "parting_B1–O3_Å": 2.16, "bonded": "B to 3 Cu; O to 2 Cu; N to 1 Cu"}, "after": {"eV_against_the_top_on_the_structures_mesh": -0.41, "parting_B1–O3_Å": 3.79, "bonded": "B to 3 Cu; O to 3 Cu; N to 1 Cu"}}, "at_the_top": {"bonds_to_the_slab_Å": {"B1–Cu(s)": [1.98, 2.03, 2.2], "O3–Cu(s)": [2.1, 2.19], "N13–Cu(s)": [2.28]}, "own_bonds_Å": {"B1–H2": 1.2, "O3–C4": 1.43, "C4–C6": 1.52, "C4–C10": 1.53, "C10–N13": 1.48, "N13–C14": 1.48, "N13–C18": 1.48}, "bader_charge_e": -0.47, "bader_charges_e": {"B1": 0.64, "O3": -1.05, "C4": 0.5, "C6": 0.01, "C10": 0.29, "N13": -0.93, "C14": 0.29, "C18": 0.29}, "work_function_eV": {"clean": 5.02, "with_it": 3.73}, "d_band_centre_of_the_bonded_atoms_when_clean_eV": -2.44, "largest_move_of_a_slab_atom_Å": 0.22, "wavenumbers_cm-1": "297i 58 66 72 131 151 184 191 201 227 246 295 316 333 340 369 440 463 492 501 526 544 787 813 831 897 913 989 1009 1034 1066 1079 1110 1148 1165 1222 1264 1291 1310 1347 1359 1383 1400 1416 1423 1426 1429 1437 1442 1447 2548 2846 2866 2873 2888 2917 2924 2970 2982 2993 3009 3021 3024", "structure_Å": "B1 0.00 0.00 1.42; H2 0.09 -0.08 2.62; O3 -1.18 1.80 1.53; C4 -1.55 2.10 2.88; H5 -0.65 2.00 3.51; C6 -2.61 1.12 3.37; H7 -2.23 0.09 3.29; H8 -2.88 1.32 4.42; H9 -3.52 1.20 2.75; C10 -2.10 3.53 3.01; H11 -3.08 3.59 2.49; H12 -2.28 3.70 4.09; N13 -1.26 4.63 2.49; C14 -1.87 5.90 2.97; H15 -2.90 5.98 2.61; H16 -1.30 6.75 2.57; H17 -1.86 5.93 4.07; C18 0.11 4.55 3.02; H19 0.68 5.43 2.69; H20 0.61 3.65 2.65; H21 0.10 4.53 4.13; Cu(s) -1.42 0.27 -0.01; Cu(s) -0.03 -1.77 0.12; Cu(s) 1.30 0.39 -0.02; Cu(s) 0.07 2.61 0.04; Cu(s) -1.29 4.79 0.22"}}, "run_times": ["a search for a fragment's poses with the learned potential PET-MAD (85 atoms): 971 s on 16 vCPUs (AMD EPYC).", "a search for a step's saddles with the learned potential PET-MAD (85 atoms): 660 s on 16 vCPUs (AMD EPYC).", "rev-vdW-DF2 search for a saddle and its ends in our DFT code, with the learned potential PET-MAD choosing the steps (85 atoms): 898 s on 16 vCPUs (AMD EPYC).", "rev-vdW-DF2 relaxation of a slab in our DFT code (64 atoms): 33 s on 16 vCPUs (AMD EPYC).", "rev-vdW-DF2 single point on a slab in our DFT code, with a search for lower electronic states, 3 runs (64 to 85 atoms): 22 to 479 s each on 16 vCPUs (AMD EPYC).", "r²SCAN+rVV10 single point on a slab in our DFT code, with a search for lower electronic states, 2 runs (64 to 85 atoms): 190 to 210 s each on 16 vCPUs (AMD EPYC).", "optB88-vdW single point on a slab in our DFT code, with a search for lower electronic states, 2 runs (64 to 85 atoms): 72 to 73 s each on 16 vCPUs (AMD EPYC, Intel Xeon).", "RPBE single point on a slab in our DFT code, with a search for lower electronic states, 2 runs (64 to 85 atoms): 50 to 72 s each on 16 vCPUs (AMD EPYC).", "searches for saddles and their ends with a learned potential, and not DFT (85 atoms): 15 s on one shared H100.", "rev-vdW-DF2 force constants of an adsorbate by finite differences in our DFT code, 4 runs (85 atoms): 362 to 2,308 s each on 16 vCPUs (AMD EPYC, Intel Xeon)."]}